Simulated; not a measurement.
{"formula": "Hg(IO3)2", "space_group": "P2_1", "property": "Bader charges", "method": {"name": "r²SCAN+rVV10, with Bader's analysis of the density", "program": "our DFT code", "known_error": "In our tests on over 100 crystals, our DFT code's and VASP's mean charges of an element differed by 0.01 e in the median, and by about 0.3 e at most, in perchlorates, where our DFT code's match a calculation with all the electrons."}, "notes": ["Sites are numbered by element in the order of the structure's list, and are given only where an element's atoms differ by 0.05 e or more.", "A Bader charge is not an oxidation state: in a salt it's usually smaller, and in an alloy it also counts how the atoms share the space.", "Our own script averages the atoms' charges, and gives any maximum of the density on a bond between two like atoms of a non-metal or metalloid to those atoms.", "The values leave out spin–orbit coupling.", "The remaining notes are on the crystal's structure and ground state.", "The gap in r²SCAN+rVV10 is typically 20 to 30% too narrow, by our tests."], "values": {"mean_charges_e": {"Hg": 1.22, "I": 2.71, "O": -1.11}, "charges_of_unlike_sites_e": {"O1": -1.11, "O2": -1.07, "O3": -1.1, "O4": -1.12, "O5": -1.11, "O6": -1.14}, "mean_basin_volumes_Å3": {"Hg": 18.2, "I": 15.9, "O": 14.9}}, "structure": {"cell": {"a": 5.707, "b": 5.616, "c": 8.915, "beta": 102.88}, "sites": [["Hg", "2a", 0.0792, 0, 0.1724], ["I", "2a", 0.2741, 0.4816, 0.5724], ["I", "2a", 0.4355, 0.5209, 0.1526], ["O", "2a", 0.0355, 0.6902, 0.5812], ["O", "2a", 0.1688, 0.3369, 0.0686], ["O", "2a", 0.2294, 0.3216, 0.7449], ["O", "2a", 0.3109, 0.6704, 0.3022], ["O", "2a", 0.3375, 0.7552, 0.0113], ["O", "2a", 0.4714, 0.1718, 0.3402]], "relaxed_in": "r²SCAN+rVV10", "starting_structure": "a measured one from the Crystallography Open Database"}, "ground_state": {"method": "r²SCAN+rVV10", "program": "our DFT code", "energy_above_hull_meV_per_atom": 0, "magnetic_order": "none"}, "run_times": {"this_property": ["Our DFT code, r²SCAN+rVV10 single point with Bader charges (18 atoms, 160 k-points): 21 s on 16 vCPUs (AMD EPYC)."]}}